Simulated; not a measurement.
{"formula": "CrRhAs", "space_group": "P-62m", "property": "magnetocrystalline anisotropy and orbital moments", "method": {"name": "r²SCAN with spin–orbit coupling, in the projected form, by second variation, summed by tetrahedra, without the spins' canting", "program": "dft", "known_error": "On 20 ferromagnetic metals in our tests, given their measured structures and orders, it had the measured easy direction for 16 and the anisotropy constant within a factor of two for 10, but another order can reverse its sign. r²SCAN has no unique form for spins that can tilt. On 60 random magnets with small cells, in the DFT code but with smearing, older PAW data and coarser k-meshes, the spin–orbit part in its multicollinear form, which we trust less, differed from the projected form's by a median of 21%, and had the other sign for 6."}, "notes": ["These values belong to the calculated collinear order, which may well not be the real one, and another order would have others.", "The anisotropy is for 0 K, and includes the dipolar energy. We haven't tested the orbital moments against measurements.", "An element's sites are numbered as they come in the structure.", "The remaining notes are on the crystal's structure and ground state.", "r²SCAN can give a metal moments that are too large, or that the real one lacks, and can choose the wrong order.", "r²SCAN's large moments on Cr made several metals' volumes over 5% too large in our tests."], "caution": "The crystal's structure or ground state is in some doubt; see the notes after the results.", "values": {"anisotropy_constant_MJ_per_m3": 0.74, "anisotropy_energy_meV_per_magnetic_atom": 0.21, "easy_axis": "c", "hard_axis": "[0.60 1 0]", "direction_is_clear_of_the_k_point_error": true, "orbital_moments_μB": {"spins along c": {"Rh": 0.005, "As2": 0.002}, "spins along [1 −0.14 0]": {"Rh": 0.005, "As2": 0.003}}}, "structure": {"cell": {"a": 6.438, "c": 3.747}, "sites": [["Cr", "3f", 0.4086, 0, 0], ["Rh", "3g", 0.7448, 0, 0.5], ["As", "1a", 0, 0, 0], ["As", "2d", "1/3", "2/3", 0.5]], "relaxed_in": "r²SCAN", "starting_structure": "a measured one from the Crystallography Open Database"}, "measured": ["The measured direction of the moments of its Cr atoms is in the basal plane, at 2 K, from the magnetic susceptibility, on a single crystal (Breitner et al., arXiv:2603.20558, 2026).", "A measured direction is that of the real order, which may not be the calculated one, and can change with temperature."], "ground_state": {"method": "r²SCAN", "program": "dft", "energy_above_hull_meV_per_atom": 0, "magnetic_order": "antiferromagnetic", "kind_of_order_is_decided_in_this_method": false}, "notes_on_the_results": {"notes": ["In the calculated order, spins are opposed in 1/3 of the Cr–Cr pairs at 3.38 Å and in none at 3.75 Å. The real crystal's pattern can be another.", "Spin–orbit coupling is added to the collinear state by second variation. In r²SCAN the spin moments within atomic spheres are Cr ±3.41; Rh ±0.12, ±0.08 and 0.00; As2 ±0.14 and ±0.06 μB.", "The easiest direction is c. Spins along [1 −0.14 0] cost 0.207 meV per magnetic atom more, and along [0.60 1 0], the hardest, 0.364. The barrier between the first two is K = 0.74 MJ/m³, to within about 0.03 from the k-points and how they are summed. The order has less symmetry than the crystal, and this is for the domain whose spins are reversed by the shortest step along [110] and kept by that along a.", "In meV per magnetic atom, the energy along [1 −0.14 0] less that along c is made of +0.184 from spin–orbit coupling in second variation with smearing, +0.015 from removing the smearing and +0.007 from the dipolar fields between the atoms (without a sample's shape). Half the change in each element's spin–orbit energy is Cr −0.045, Rh +0.225, As −0.001. That splits what two elements cause together equally between them, and would add up to the first part if second order were exact.", "Orbital moments are means over a site's atoms, projected on orthogonalised (Löwdin) atomic orbitals, in second variation, and positive where parallel to the atom's spin.", "The dipolar part is summed over the spin density of the run without spin–orbit coupling. It leaves out each atom's field on itself, taking an atom to be all the points that lie nearest to it. With touching spheres as the atoms, it would be +0.006 meV per magnetic atom, in place of +0.007.", "In its projected form, r²SCAN sees the spin density only along the direction that is being tested, so a tilt of the spins away from that direction has no exchange field. Symmetry lets the spins cant when they lie along some of these directions. The projected form leaves out the energy of that canting, which can exceed the whole anisotropy, and reverse its sign.", "The finest k-mesh has 1,200 points. The directions' energies are summed on it by tetrahedra, which have no smearing but converge more slowly with the k-mesh. The density, the spin and orbital moments and the elements' shares have a Gaussian smearing of 0.1 eV. The PAW data and the cutoff, of 528 eV, are the defaults of the DFT code.", "The remaining notes are on the crystal's structure and ground state.", "Learned potentials relaxed some other structures of this formula and put them higher, and DFT didn't calculate them, so one may still be lower.", "A non-collinear magnetic order, of which none was calculated, is likely to be lower.", "In its magnetic order, a distortion strains the crystal by up to 0.3% and shifts atoms by up to 0.04 Å, which is averaged out in the structure that is given."]}, "run_times": {"this_property": ["r²SCAN single point (18 atoms, 150 k-points, spin-polarised): 37 s on 8 vCPUs (Intel Xeon).", "NumPy and SciPy, dipolar sum over the spin density: 6 s on 8 vCPUs (Intel Xeon).", "r²SCAN single point with force-theorem magnetic anisotropy, continued from the converged state (18 atoms, 150 k-points, 1,200-point k-mesh for the non-self-consistent bands, spin-polarised): 15 min on 8 vCPUs (Intel Xeon).", "Together these used 2.1 vCPU-hours."]}}